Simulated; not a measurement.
{"formula": "Y6N5", "space_group": "C2/m", "property": "vacancy", "of": {"defect": "N vacancy", "site": ["N", "4h", 0, 0.1668, 0.5], "charge": 0}, "method": {"name": "r²SCAN supercell, relaxed in a fixed cell", "program": "dft", "known_error": "In 25 pure metals the vacancy's energy was 0.3 eV from the measured one on average and up to 1.1 eV off; no alloy or metallic compound was checked, and of magnetic compounds only two oxides, whose O vacancies were 0.3 and 0.9 eV too high."}, "notes": ["It is in a supercell of 55 atoms that repeats every 9.9 Å.", "Its cell was run without spin, so no moment was looked for.", "In the compound the chemical potential of N is at most its element's, and wherever it is lower, the vacancy costs less by as much.", "An element's sites are numbered in the order in which the structure lists them."], "structure": {"cell": {"a": 6.032, "b": 10.429, "c": 6.03, "beta": 109.64}, "sites": [["Y", "4i", 0.2391, 0, 0.7615], ["Y", "8j", 0.2416, 0.1738, 0.2466], ["N", "2a", 0, 0, 0], ["N", "4g", 0, 0.3318, 0], ["N", "4h", 0, 0.1668, 0.5]], "relaxed_in": "r²SCAN", "starting_structure": "a calculated one from the Alexandria database"}, "values": {"formation_energy_with_its_atom_put_in_its_element_eV": 4.35, "the_same_with_no_atom_moved_eV": 4.73, "element_as": "N₂ molecules", "change_of_net_moment_muB": null}, "ground_state": {"method": "r²SCAN", "program": "dft", "energy_above_hull_meV_per_atom": 10, "magnetic_order": "none"}, "notes_on_the_results": {"notes": ["Of the sites that DFT relaxed, the cheapest is N3.", "Relaxing moves the nearest atoms: 6 Y by 0.09 Å outwards.", "A learned potential (PET-OMat) gave DFT its first guesses, and found no other low minimum by pushing the atoms around this vacancy. Also relaxed: N2, 0.13 eV higher (its largest move is Y's 0.09 Å); N1, 0.16 eV higher (its largest move is Y's 0.09 Å)."]}, "run_times": {"this_property": ["The learned potential PET-OMat, relaxations of a supercell with a vacancy (54 atoms, 3 defect positions): 24 s on 16 vCPUs (Intel Xeon).", "r²SCAN relaxation in a fixed cell, 3 runs (54 atoms, 24 k-points, 4 steps): 41 to 62 s each on 4 vCPUs (AMD EPYC), summing to 2.8 min.", "r²SCAN relaxation in a fixed cell (55 atoms, 24 k-points, 4 steps): 30 s on 16 vCPUs (Intel Xeon).", "r²SCAN single point, 5 runs: from 13 s (11 atoms, 120 k-points) to 4.0 min (54 atoms, 24 k-points) on 4 vCPUs, summing to 7.7 min.", "r²SCAN single point, 3 runs (54 atoms, 180 k-points): 43 s to 1.7 min each on 16 vCPUs, summing to 3.6 min.", "Together these used 1.9 vCPU-hours.", "Its runs, timed or not, include those on the perfect crystal, but not any shared ones behind its element's energy."]}}